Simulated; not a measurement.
{"formula": "Ba2SrWO6", "space_group": "C2/m", "property": "Seebeck coefficient against doping and temperature", "of": {"carriers": "holes"}, "method": {"name": "Boltzmann equation at a constant relaxation time, on r²SCAN's bands with spin–orbit coupling", "program": "The DFT code and BoltzTraP2 26.3.1", "known_error": "In our only tests with gaps over 1 eV in r²SCAN, on three oxides and TiCoSb, whose gaps reach 2.2 eV, it fell short of all 14 measured coefficients, typically by a third."}, "notes": ["BoltzTraP2 interpolated the bands from 258 k-points that symmetry leaves distinct, and misses further points near the edges by about 1 meV.", "Each mass is that of one parabolic band with as many holes and the same conductivity or Seebeck coefficient.", "The values without an axis are for grains of all orientations side by side. In so low a symmetry the axes are the conductivity's principal ones, which are found anew at each doping and temperature.", "While one sign of carrier conducts, the coefficient depends on how the relaxation time changes with energy, and not on its length. The second set of values has scattering in proportion to the density of states, which in doped crystals missed measurements by more, nearly always falling short, and sometimes had the wrong sign.", "Doping only moves the Fermi level in the static crystal's bands, which is crude at 10²¹ per cm³. Phonon drag and polarons are left out, and whether the crystal can be so doped or so heated isn't calculated.", "The remaining notes are on the crystal's structure and ground state.", "In a wide-gap oxide of Ti, V, Nb, Ta, Mo or W, the gap in r²SCAN is typically 0 to 15% below the measured edge of absorption, by our tests."], "caution": "Some of these results are doubtful; see the notes after them.", "structure": {"cell": {"a": 10.444, "b": 6.036, "c": 6.138, "beta": 125.03}, "sites": [["Ba", "4i", 0.2477, 0, 0.7409], ["Sr", "2a", 0, 0, 0], ["W", "2d", 0, 0.5, 0.5], ["O", "4i", 0.2815, 0, 0.2089], ["O", "8j", 0.0404, 0.2749, 0.3233]], "relaxed_in": "r²SCAN", "starting_structure": "a calculated one from the Materials Project"}, "values": {"net_doping_per_cm3": [1e+18, 1e+19, 1e+20, 1e+21], "seebeck_coefficient_microvolt_per_K": {"300 K": [683, 486, 295, 141], "600 K": [792, 594, 397, 208], "900 K": [850, 652, 454, 260]}, "seebeck_coefficient_with_scattering_by_density_of_states_microvolt_per_K": {"300 K": [588, 390, 198, 47], "600 K": [704, 506, 309, 127], "900 K": [774, 576, 379, 190]}, "seebeck_coefficient_by_axis_microvolt_per_K": {"best conducting": {"300 K": [666, 468, 278, 129], "600 K": [775, 577, 380, 191], "900 K": [827, 628, 430, 235]}, "second": {"300 K": [716, 518, 325, 152], "600 K": [803, 605, 407, 213], "900 K": [857, 659, 461, 266]}, "third": {"300 K": [692, 494, 304, 154], "600 K": [820, 622, 425, 238], "900 K": [886, 688, 490, 297]}}, "conductivity_over_relaxation_time_1e18_per_ohm_m_s": {"300 K": [0.0083, 0.083, 0.81, 6.7], "600 K": [0.0053, 0.053, 0.52, 4.7], "900 K": [0.0039, 0.039, 0.39, 3.6]}, "conductivity_over_relaxation_time_by_axis_1e18_per_ohm_m_s": {"best conducting": {"300 K": [0.014, 0.14, 1.4, 10], "600 K": [0.0079, 0.079, 0.77, 6.8], "900 K": [0.0052, 0.052, 0.52, 4.8]}, "second": {"300 K": [0.0063, 0.063, 0.63, 6.0], "600 K": [0.0048, 0.048, 0.47, 4.4], "900 K": [0.0036, 0.036, 0.36, 3.4]}, "third": {"300 K": [0.0044, 0.044, 0.43, 3.7], "600 K": [0.0033, 0.033, 0.33, 3.1], "900 K": [0.0028, 0.028, 0.28, 2.7]}}, "fermi_level_below_the_valence_band_top_eV": {"300 K": [-0.14, -0.08, -0.01, 0.07], "600 K": [-0.35, -0.23, -0.11, 0.02], "900 K": [-0.59, -0.41, -0.23, -0.05]}, "conductivity_mass_in_electron_masses": {"300 K": [3.4, 3.4, 3.5, 4.2], "600 K": [5.3, 5.3, 5.4, 6.0], "900 K": [7.2, 7.2, 7.3, 7.8]}, "seebeck_mass_in_electron_masses": {"300 K": [4.4, 4.4, 4.5, 5.6], "600 K": [5.1, 5.1, 5.1, 5.1], "900 K": [5.3, 5.3, 5.3, 5.3]}, "highest_power_factor_over_relaxation_time_1e10_W_per_m_K2_s": {"300 K": 13, "600 K": 20, "900 K": 25}, "doping_at_that_power_factor_per_cm3": {"300 K": 1e+21, "600 K": 1e+21, "900 K": 1e+21}, "seebeck_coefficient_at_that_power_factor_microvolt_per_K": {"300 K": 141, "600 K": 208, "900 K": 260}, "gap_of_these_bands_eV": 3.3}, "ground_state": {"method": "r²SCAN", "program": "dft", "energy_above_hull_meV_per_atom": 0, "magnetic_order": "none"}, "notes_on_the_results": {"notes": ["The bands have a gap of 3.30 eV, against a gap of 3.32 eV without spin–orbit coupling.", "Within 0.3 eV of their top, the valence bands have maxima at the zone-boundary point k = (0, 0, 0.5) (one valley), at the zone-boundary point k = (1, 0, 0) (one valley, 0.14 eV lower), at the zone-boundary point k = (1, 0, −0.5) (one valley, 0.14 eV lower), at a point near k = (0.38, 0, −0.37) (2 valleys, 0.20 eV lower) and further off at other points. Here k is in the reciprocal axes of the conventional cell. Valleys with a barrier of under 15 meV between them count as one.", "The highest power factor is sought among the dopings of 10¹⁷ to 10²¹ per cm³ that give the coefficient the carriers' own sign, and leave the Fermi level within 0.5 eV of the gap. At 300, 600 and 900 K it is still rising at one of those limits."]}, "run_times": {"this_property": ["r²SCAN+SOC single point with band energies, 3 runs (10 atoms, 4×4×4 k-mesh): from 10 s (bands at 22 k-points) to 32 s (bands at 208 k-points) on 16 vCPUs (AMD EPYC), summing to 57 s.", "BoltzTraP2, band interpolation and Boltzmann transport (10 atoms, 12 bands, 258 irreducible k-points): 8 s on 4 vCPUs (AMD EPYC).", "BoltzTraP2, band interpolation and search for valleys (10 atoms, 12 bands, 258 irreducible k-points): 3 s on 4 vCPUs (AMD EPYC).", "Together these used 16 vCPU-minutes."]}}